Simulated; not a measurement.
{"formula": "Ru3AuAl4", "space_group": "Pmmm", "property": "plasma frequency and Fermi velocity", "method": {"name": "r²SCAN", "program": "The DFT code and BoltzTraP2 26.3.1", "known_error": "In our tests on 28 metals, its plasma frequencies missed the measured ones by 13% in the median and were mostly too high, most of all in the magnets Fe and FeSn, at 1.7 and 2.6 times the measured."}, "notes": ["BoltzTraP2 interpolated the bands from 792 irreducible k-points. The sums over the Fermi surface are at 300 K, without spin–orbit coupling. The plasma frequency is Drude's, unscreened. All electrons are taken to have one mean free path λ, which isn't calculated. Correlations that make electrons heavier are left out."], "values": {"plasma_frequency_eV": 5.03, "rms_fermi_velocity_1e5_m_per_s": 8.44, "resistivity_times_mean_free_path_1e-16_ohm_m2": 16.7, "lowest_plasma_frequency_eV": 4.16, "highest_plasma_frequency_eV": 5.52, "resistivity_times_mean_free_path_along_best_axis_1e-16_ohm_m2": 13.9, "resistivity_times_mean_free_path_along_worst_axis_1e-16_ohm_m2": 22.7}, "structure": {"cell": {"a": 3.087, "b": 4.198, "c": 8.479}, "sites": [["Ru", "1a", 0, 0, 0], ["Ru", "2r", 0, 0.5, 0.2602], ["Au", "1c", 0, 0, 0.5], ["Al", "1f", 0.5, 0.5, 0], ["Al", "1h", 0.5, 0.5, 0.5], ["Al", "2s", 0.5, 0, 0.2315]], "relaxed_in": "r²SCAN", "starting_structure": "a calculated one from the Alexandria database"}, "ground_state": {"method": "r²SCAN", "program": "dft", "energy_above_hull_meV_per_atom": 0, "magnetic_order": "none"}, "notes_on_the_results": {"notes": ["The plasma frequency is 5.52 eV along b, 5.30 along c and 4.16 along a, with a root mean square of 5.03. On their own k-mesh, these sums have 0.19 states per eV and atom at the Fermi level.", "The resistivity times λ is 13.9 × 10⁻¹⁶ Ω m² along b, 15.7 along c and 22.7 along a, with a harmonic mean of 16.7."]}, "run_times": {"this_property": ["r²SCAN single point with band energies (8 atoms, 420 k-points, bands at 130 k-points): 17 s on 4 vCPUs (AMD EPYC).", "r²SCAN single point with band energies, 4 runs (8 atoms, 420 k-points): from 10 s (bands at 320 k-points) to 14 s (bands at 792 k-points) on 16 vCPUs (AMD EPYC), summing to 47 s.", "BoltzTraP2, band interpolation and Boltzmann transport, 3 runs (8 atoms, 5 bands): from 7 s (792 irreducible k-points) to 11 s (130 irreducible k-points) on 4 vCPUs (AMD EPYC), summing to 28 s.", "Together these used 16 vCPU-minutes."]}}